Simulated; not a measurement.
{"defect": "a vacancy of O", "place": "2.2 Å from the electrode's outer plane at interface 2", "stack": "amorphous Al₂O₃ between Ru(0001) electrodes", "series": ["A vacancy of O, in a stack of amorphous Al₂O₃ between Ru(0001) electrodes, by its depth", "A vacancy of O at the interface, for amorphous Al₂O₃ between electrodes, by the electrode"], "model": "The clean cell has 215 atoms and an area of 95 Å², with sides of 9.8 and 9.8 Å. It repeats the electrode and the oxide with no vacuum, so it's a shorted capacitor with two interfaces, whose outer planes of metal are 18.9 Å apart. The electrode is 5 atomic planes of hcp Ru(0001). It has r²SCAN's lattice. The oxide has its exact formula, with no further oxygen for the electrode. So thin a glass lies partly in layers along the electrodes. The learned potential PET-MAD melted the oxide and cooled it over 19 ps to its bulk's density, with springs that kept the electrode whole and the layers from mixing. r²SCAN took the lowest of 3 such stacks, tried 14 local disturbances on it (none of the last round lowered it by over 0.06 eV), and relaxed its atoms and period. It is one model, and a real interface has many structures. A barrier comes from a straight line through the oxide's inner potentials, extended towards the metal, though in a glass they can bend. ", "method": "Plane-wave PAW DFT, with waves that fade out about a cutoff of 510 eV and end at 561, a shifted 2×2×1 k-mesh and 0.2 eV of Gaussian smearing, extrapolated to none. The meta-GGA r²SCAN relaxed all the atoms. The screened hybrid HSE06, the meta-GGA LAK and the GGA PBEsol are single points on its structures. Each functional's last run had a search for lower electronic states, and a free spin unless a note says otherwise. A hybrid gives the oxide the widest gap of these, and is the least suited to the metal. The learned potential PET-MAD relaxed 18 starts at this site. r²SCAN relaxed 3 of the resulting forms. Before r²SCAN's lowest form was chosen, another learned potential relaxed 64 distortions of the best so far, and r²SCAN relaxed 3 of the new forms that it gave. The lattice is the clean stack's. Every formation energy includes r²SCAN's step to a 4×4×1 mesh, which is +0.01 eV. The oxide's band edges are its bulk's in the same functional, lined up by the potential at its inner atoms. A glass's lie in the tails of its bands. The cell is neutral, so any charge on the defect comes from the electrodes, whose Fermi level sets it. Every value is for this cell's 10.5 × 10¹³ defects per cm², with no correction to a lone defect. Inside the oxide that density favours smaller charges, lowers a positive defect's levels and raises a negative one's. No value has vibrations or temperature.", "known_errors": "Against 10 measured barriers for electrons, in stacks with stoichiometric interfaces, HSE06 was 1.34 eV off on average (42% of their size), mostly too low. That failed our check, as it did no better between like cases than predicting no change. Against 8 measured barriers for electrons, in stacks with oxidised interfaces, HSE06 was 0.80 eV off on average (25% of their size), mostly too low. That failed our check, as it did no better between like cases than predicting no change. A defect's shift of the barrier had the measured sign in 9 of 9 cases in HSE06, as a median over sites, though 7 of those medians were under 0.1 eV. No formation energy or size of a shift was checked. Where this model's barriers differ from a real gate's, a defect inside the oxide can take another charge there, and its energy differs by about its charge times that. In r²SCAN, doubling the cell's area (at one k-point) lowered the formation energies of charged defects inside the oxide by 0.07 to 0.21 eV in HfO₂ (four cases, averaging 3.5% of their mean size) and by 0.4 to 0.5 eV in SiO₂ (three, 23%). It moved two in amorphous Al₂O₃ by −0.1 and +0.7 eV, the second of which had rebuilt the small cell's glass, and two at an interface by up to 0.06 eV. A harder search, from other random starts, agreed within 0.02 eV in 22 of 23 sampled cases, and lowered one O vacancy in a glass by 1.4 eV (23%). Both used only PET-MAD. Further starts from another learned potential lowered 5 of 50 cases by over 0.1 eV, by a median of 0.4 eV (19%) and up to 4.8, and the method says whether this case had those. No search annealed, so a lower form can still be missed, above all in a glass.", "notes": ["The barrier's shift is this form's, and not the defect's in general. In r²SCAN another form, in which no atom has left its site, is 0.47 eV higher, and at this cell's density shifts it by −0.01 eV instead of +0.66.", "With a free spin HSE06 makes a false magnet of this electrode (0.30 μB on its average atom), so its values here have no spin.", "In LAK the spins of far atoms differ from the clean stack's, which adds noise to that energy."], "conventions": "A formation energy exchanges atoms with O₂ molecules. Edges and peaks count from the Fermi level, and the near atoms' places from the defect, with z rising through the oxide from interface 1 to 2. The barrier runs from the Fermi level to the oxide's conduction edge. The bands' shift fades towards a far electrode because the two are shorted. The barrier's shift follows that of the bands back to the nearer interface, and a positive one raises the electrode's effective work function. A peak is one in the density of Kohn–Sham states on the oxide's atoms near the defect, between −5 and +2.8 eV, and isn't a charge transition level. An orbital of both spins that lay wholly on those atoms would count as two states. The energy of moving this site's O atom elsewhere is the vacancy's formation energy plus that of the O in its new place, in a separate cell with r²SCAN's structure, so the two don't interact. A negative scavenging energy means that the electrode's interior would take it. An O that is added at the interface often takes another's site and pushes that one along it or into the oxide, so its energy depends on this model's structure.", "the_site_in_the_clean_stack_in_r²SCAN": [{"atom": "O145", "bonds_angstrom": ["Al 1.72", "Al 1.74", "Ru 2.14"], "bader_charge": -1.59}], "formation_energy_eV": {"HSE06": 3.87, "LAK": 4.3, "r²SCAN": 4.21, "PBEsol": 3.67}, "scavenging_energies_eV": {"between the electrode's inner atoms": {"HSE06": 4.96, "LAK": 5.32, "r²SCAN": 5.14, "PBEsol": 4.55}}, "moving_its_O_to_the_nearer_interface_eV": {"HSE06": 0.88, "LAK": 1.17, "r²SCAN": 1.05, "PBEsol": 0.69}, "shift_of_that_barrier_eV": {"HSE06": 0.69, "LAK": 0.7, "r²SCAN": 0.66, "PBEsol": 0.6}, "agreement_of_the_functionals": {"formation_energy": "the same sign in all, with a spread of 0.63 eV, or 16% of its mean size", "shift_of_the_barrier": "the same sign in all, with a spread of 0.10 eV, or 15% of its mean size"}, "relaxed_structure": {"r²SCAN": {"bonds_angstrom": {"Al119": {"O193": 1.77, "O95": 1.79, "Ru10": 2.5, "Ru14": 2.6, "Ru13": 2.79}, "Al183": {"O130": 1.77, "O152": 1.83, "O129": 1.84, "Ru14": 2.55}, "Ru14": {"Al183": 2.55, "Al119": 2.6, "Ru30": 2.64, "Ru10": 2.68, "Ru16": 2.68, "Ru27": 2.71, "Ru11": 2.73, "Ru15": 2.75, "Ru2": 2.75, "Ru3": 2.81}}, "distances_across_the_vacancy_angstrom": {"Al119–Al183": {"now": 2.91, "clean": 2.83}, "Al183–Ru14": {"now": 2.55, "clean": 2.89}, "Al119–Ru14": {"now": 2.6, "clean": 3.56}}, "new_bonds_between_host_atoms_angstrom": {"Ru10–Al119": 2.5, "Ru13–Al119": 2.79, "Ru14–Al119": 2.6, "O105–Al131": 2.05}, "broken_bonds_angstrom": {"O105–Al119": 3.33}, "largest_move_of_a_host_atom_angstrom": {"within 5 Å": 1.27, "beyond": 0.24}, "near_atoms_angstrom": {"Al183": [-1.54, 0.09, -0.13], "Al119": [1.24, 0.94, 0.04], "Ru14": [-0.16, -0.01, 2.02], "O129": [-1.38, -0.55, -1.84], "O193": [0.61, 2.48, -0.56], "O130": [-2.1, 1.74, -0.43], "O205": [-0.84, -2.67, 0.01], "O95": [2.48, 0.65, -1.22], "O123": [1.45, -2.0, -1.53], "O152": [-2.99, -1.03, -0.08], "Al92": [-1.97, -2.19, -1.26], "Al177": [-1.01, 3.08, 0.04], "Al192": [0.89, -3.14, -0.17], "Ru10": [2.45, 0.56, 2.19], "Ru11": [1.71, -2.0, 2.14], "O105": [0.65, 0.82, -3.23], "Ru13": [0.59, 2.61, 2.16], "Ru15": [-0.93, -2.66, 2.11], "Ru2": [-2.11, 1.92, 2.15], "Ru3": [-2.86, -0.76, 2.14], "Ru30": [-0.56, 1.46, 4.17], "Ru27": [1.32, -0.48, 4.24], "Ru16": [-1.31, -1.12, 4.17]}}}, "other_minima_without_the_electronic_search": {"r²SCAN": [{"eV_higher": 0.41}, {"eV_higher": 0.46}, {"eV_higher": 0.57}]}, "electrons": {"HSE06": {"those_edges_as_the_layer_of_defects_shifts_them_eV": {"valence": -3.1, "conduction": 2.34}, "peaks_that_it_adds_in_that_gap": "none found", "bader_electrons_gained_by_the_electrode": 1.31, "bader_charges": {"Al119": 2.18, "Al183": 2.35, "Ru14": -0.98}, "their_changes_from_the_clean_stack": {"Al119": -0.39, "Al183": -0.18, "Ru14": -1.13}, "shift_of_the_oxide's_bands_eV_by_distance_from_that_interface": {"5 Å": 0.33, "7 Å": 0.45, "10 Å": 0.37, "13 Å": 0.26, "15 Å": 0.14}}, "LAK": {"those_edges_as_the_layer_of_defects_shifts_them_eV": {"valence": -2.51, "conduction": 1.98}, "peaks_that_it_adds_in_that_gap": "none found", "bader_electrons_gained_by_the_electrode": 1.39, "bader_charges": {"Al119": 2.22, "Al183": 2.38, "Ru14": -1.06}, "their_changes_from_the_clean_stack": {"Al119": -0.37, "Al183": -0.16}, "spin_on_the_near_atoms_muB": 0.0, "shift_of_the_oxide's_bands_eV_by_distance_from_that_interface": {"5 Å": 0.34, "7 Å": 0.45, "10 Å": 0.37, "13 Å": 0.27, "15 Å": 0.14}}, "r²SCAN": {"those_edges_as_the_layer_of_defects_shifts_them_eV": {"valence": -2.43, "conduction": 1.95}, "peaks_that_it_adds_in_that_gap": "none found", "bader_electrons_gained_by_the_electrode": 1.34, "bader_charges": {"Al119": 2.19, "Al183": 2.36, "Ru14": -1.0}, "their_changes_from_the_clean_stack": {"Al119": -0.38, "Al183": -0.18, "Ru14": -1.15}, "spin_on_the_near_atoms_muB": 0.0, "shift_of_the_oxide's_bands_eV_by_distance_from_that_interface": {"5 Å": 0.32, "7 Å": 0.43, "10 Å": 0.36, "13 Å": 0.25, "15 Å": 0.13}}, "PBEsol": {"those_edges_as_the_layer_of_defects_shifts_them_eV": {"valence": -2.13, "conduction": 1.49}, "peaks_that_it_adds_in_that_gap": "none found", "bader_electrons_gained_by_the_electrode": 1.18, "bader_charges": {"Al119": 2.07, "Al183": 2.25, "Ru14": -0.88}, "their_changes_from_the_clean_stack": {"Al119": -0.45, "Al183": -0.22, "Ru14": -1.02}, "spin_on_the_near_atoms_muB": 0.0, "shift_of_the_oxide's_bands_eV_by_distance_from_that_interface": {"5 Å": 0.28, "7 Å": 0.39, "10 Å": 0.33, "13 Å": 0.23, "15 Å": 0.12}}}, "run_times": ["search of the defect's forms with the learned potential PET-MAD, 3 runs (214 to 216 atoms): 182 to 483 s each on 16 vCPUs (AMD EPYC).", "relaxation with r²SCAN, 21 runs (214 to 216 atoms): 51 to 319 s each on 16 vCPUs (AMD EPYC, Intel Xeon).", "single point with r²SCAN, 8 runs (214 to 216 atoms): 232 to 1,033 s each on 16 vCPUs (AMD EPYC, Intel Xeon).", "relaxations with a learned potential, and not DFT, 3 runs (214 to 216 atoms): 6 to 9 s each on one shared H100.", "single point with HSE06, 4 runs (214 to 216 atoms): 44 to 897 s each on one H200.", "single point with HSE06 (215 atoms): 46 s on one H100.", "single point with LAK, 4 runs (214 to 216 atoms): 1,353 to 1,825 s each on 16 vCPUs (AMD EPYC, Intel Xeon).", "single point with PBEsol, 4 runs (214 to 216 atoms): 260 to 665 s each on 16 vCPUs (AMD EPYC).", "survey of an interstitial's places with the learned potential PET-MAD, 2 runs (216 atoms): 105 to 125 s each on 16 vCPUs (AMD EPYC)."]}